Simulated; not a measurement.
{"film": "amorphous In–Hf oxide (In:Hf = 5:1)", "defect": "an oxygen vacancy", "series": "Oxygen vacancies in amorphous In–Hf oxide (In:Hf = 5:1), from site to site", "method": "Plane-wave PAW DFT in our DFT code, at the one k-point (¼, ¼, ¼) and at the film's own fixed lattice. r²SCAN found the structures, with the middle of a smooth cutoff at 330 eV in the searches and then at 540 eV. HSE06, DD-PBE0 and HISS are single points at those structures, at 510 eV. DD-PBE0 has 1/ε∞ = 0.243 of exact exchange, by the film's calculated ε∞, and HISS is a double range-separated hybrid. An even number of electrons was relaxed without spin, and then tested for a lower magnetic state in r²SCAN, but in the hybrids only at saddles with a narrow gap. \"HSE06, relaxed\" is no single point, but has each structure converged again in HSE06. At each charge DFT relaxed starting structures about the site, and for a full shell that stayed there a learned potential proposed more. The lowest form at the site was taken, which needn't be the lowest in the cell. Where hops were searched, it then settled, step by step, into any lower minimum that it reaches with its electrons kept, either over less than 0.2 eV or, if that minimum is no hop away, by a way no higher than its lowest hop. Values are for the settled form unless they say otherwise. A vacancy lies at that O site of the perfect film which is left over when all O are matched to those by the least movement, so it can move while trapped electrons stay on some of the same metals. An ionised one often settles at another site, and its main level then includes that move. Annealing, which wasn't done, would let an ionised one find lower sites and the glass close up further about it, and so raise its levels. Where no other start held two electrons, some moved metals or an O by 1 to 3 Å to make room for them, and how fast such a form arises is unknown. A formation energy has the Fermi level at the conduction edge, counts O from ½O₂ and H from ½H₂ at rest, and has Kumagai and Oba's correction for a charge's images. A level (q/q′) is the Fermi level at which those charges tie. Levels are counted from the same method's conduction edge in the perfect cell, with its atoms at rest, so a negative one is in the gap and a positive one in the band. That edge is at Γ, from a 2×2×2 mesh. Electrons that spread over more than a quarter of the atoms are the band's, and give no value. Atoms' shares and charges, lengths and harmonic wavenumbers are r²SCAN's. A free energy adds the ideal gas and three modes for each atom that comes or goes, and no other change in the film's vibrations or edges. To see whether the glass itself had relaxed, each full shell's form was undone, with any missing O put back in the best of up to 25 holes. A form one hop away wasn't, and may include such a gain. It's the end of one of the lowest few hops, and others may end lower. A metal counts as bonded to O and to H within 2.65 and 2.45 Å for In and 2.75 and 2.45 Å for Hf. A bond to O is broken or made if it passes that by 0.15 Å on both sides. Coordinates are in Å from the O, the vacant site, the H or the middle of two H.", "film's_making": "The film is modelled by 6 cubic and periodic cells of 155 atoms, with no surface and no hydrogen of their own. They're fully oxidised (In at +3, Hf at +4), so no cation dopes them, and they have no carriers. A learned potential cooled each from a melt, at 30 K/ps from 1,900 to 700 K, at no pressure. Its cations began mixed at random, and cells so small can't show whether they would separate. 5 more of this film's cells were dropped for beginning to crystallise. r²SCAN relaxed the cells to zero pressure, though a cube keeps a shear stress, mostly of 1 to 2 GPa, and aged them: it put a vacancy (neutral, and +2) or a proton at each O, or a hydride beside each metal atom, relaxed, undid that and relaxed again, and kept forms that were over 0.04 eV lower with no O–O or metal–metal bond. A wider search can still find lower ones. A sputtered or ALD film isn't made so, and its structure may differ.", "known_errors": "A random sample of defects was repeated, across some tens of amorphous oxides of In or Sn with various other cations. At the same structures, 34 r²SCAN levels differed in VASP by 0.03 eV, and 70 formation energies by 0.05 (root mean squares; 2 and 4% of the gap). From each method's conduction edge, 136 levels lay on average 0.53 eV higher in r²SCAN than in the RPA with G₀W₀'s edge, and 0.38 higher in HSE06 (20 and 14% of G₀W₀'s gap). DD-PBE0's and HISS's differed from the RPA's by 2 and 4% of it (root mean squares), though their gaps are 19 and 23% wider. None of those was a one-electron level, or that of a hydroxyl's own search. The following tests are of the same methods in amorphous In–Ga–Zn oxides, and not in this film. At 34 sites r²SCAN's search was repeated with twice the effort and another seed. Of their 60 forms, 49 kept their energy within 0.05 eV. Seven came out lower, by up to 0.4 eV (about 30% of r²SCAN's gap), and four higher, by up to 0.75. Forms in five compositions were relaxed again in cells eight times as large, in r²SCAN at the lower cutoff and with no new search. Some bare vacancies then gave their electrons to the band, and fell by 0.4 to 1.5 eV (30% of r²SCAN's gap or more), so the small cell can hold forms that a film wouldn't. They were all three neutral ones whose filled level lay within 0.3 eV of the conduction edge, three of 13 from there to 0.7, and seven of nine at +1 within 0.6, but none of 13 deeper forms. With electrons kept at the defect, 39 levels moved by 0.05 eV (root mean square; 4% of that gap), and 81 formation energies by 0.06, but 20 others, in which more than five atoms move over 0.5 Å, by 0.18 (15%). Where the ionised vacancy barely stays at its site, how far it settles depends on the search. ", "lab_check": "Nothing that this method gives for defects in this film has been checked against measurements. Against six measured amorphous oxides with Sn or Mg, HSE06's gaps were on average 31% too narrow, and HISS's and DD-PBE0's 12 and 15% off (root mean squares). What follows is of the same method in oxides of In, Ga and Zn alone. We found no measured thermodynamic level or formation energy of this defect in an amorphous film, so those and their trends with composition are unchecked. In crystalline ZnO, each method makes the vacancy deep, with no stable +1 charge, as is observed. Its filled level's depth there was 32% (1.0 eV) less than its absorption peak's energy in HSE06, which misses our bar of 0.8 eV, and 9 to 11% less in DD-PBE0 and HISS. With no bar set, 53 neutral vacancies' filled levels in amorphous InGaZnO₄ were compared with the mean optical depths of states in two sorts of transistor, which were put down to vacancies only by comparison with DFT. On average HSE06's were 17 and 31% too shallow, DD-PBE0's 36 and 13% too deep, and HISS's within 15%. HSE06's gap of amorphous InGaZnO₄ is 21% under measured ones, and DD-PBE0's and HISS's are 8 to 9% over.", "cell": {"atoms": "In50 Hf10 O95", "side_Å": 12.62, "film's_density_g/cm³": 7.47}, "site": "cell 3, site 75 (In4), an O that was chosen at random, apart from its cell's others", "that_O_in_the_perfect_film": {"its_metals_(and_how_many_O_each_has)": "In at 2.10 Å (5 O), In at 2.15 Å (6 O), In at 2.15 Å (6 O), In at 2.19 Å (6 O)", "Bader_charge_e": -1.28, "electron's_potential_energy_over_the_mean_at_O_eV": -0.31, "atoms_within_3.5_Å_xyz": "O 0.00 0.00 0.00; In -1.95 0.38 -0.69; In 1.24 0.75 -1.59; In 0.95 0.15 1.93; In 0.06 -2.16 -0.37; O 2.11 -1.16 -1.08; O -1.70 -1.51 -1.72; O -0.95 1.28 -2.38; O 1.01 -2.21 1.61; O -2.07 2.00 0.60; O -0.03 2.24 2.10; O -0.84 -0.36 2.95; O 2.74 0.94 1.28; O -1.59 -2.71 0.79; O 1.31 2.90 -0.95"}, "cell's_gap_eV": {"r²SCAN": 1.57, "HSE06": 2.5, "DD-PBE0": 3.13, "HISS": 3.4, "HSE06, relaxed": 2.55}, "calculated_static_permittivity_in_the_correction": 18.2, "charges": [{"charge": "+2", "starting_structures": "22, of which 22 went to another place or bonding", "has_settled_at_another_O_site": {"its_metals_(and_how_many_O_each_has)": "In at 2.16 Å (6 O), In at 2.18 Å (6 O), In at 2.19 Å (6 O), In at 2.39 Å (6 O)", "Bader_charge_e": -1.27, "electron's_potential_energy_over_the_mean_at_O_eV": 0.29}, "from_the_chosen_site_Å": 2.64, "film's_change": {"furthest_move": "O by 2.19 Å", "move_over_0.5_Å": "4 O", "bonds_broken": "4 In–O", "bonds_made": "4 In–O"}, "atoms_within_3.5_Å_xyz": "O 0.85 -0.99 0.93; O -1.70 0.91 0.99; In 0.95 -1.98 -0.86; In -0.99 2.11 -0.59; In 1.81 0.86 1.43; O -1.37 -0.11 -2.17; In -2.11 -1.24 0.78; O 1.39 2.33 -0.22; O -1.29 -2.73 -0.43; O 1.63 0.61 -2.63; O 0.68 2.30 2.38", "formation_energy_eV": {"r²SCAN": 2.32, "HSE06": 2.33, "DD-PBE0": 2.92, "HISS": 3.32, "HSE06, relaxed": 2.38}, "of_which_the_images'_correction_in_r²SCAN_eV": 0.31}, {"charge": "+1", "starting_structures": "3, of which 3 gave electrons to the conduction band", "no_form": "r²SCAN found none here, and the hybrids weren't tried."}, {"charge": "0", "starting_structures": "35, of which 10 gave electrons to the conduction band", "trapped_electrons": {"of_the_highest_filled_level": "In with 5 O has 9% (and gains 0.32 e), In with 5 O has 9% (and gains 0.31 e), In with 5 O has 8% (and gains 0.28 e)", "closest_of_those_metals": "In–In at 3.29 Å, against 3.33 in the perfect film"}, "film's_change": {"furthest_move": "O by 0.73 Å", "move_over_0.5_Å": "1 O", "bonds_made": "1 In–O"}, "atoms_within_3.5_Å_xyz": "In -1.89 0.06 -0.44; In 1.11 0.80 -1.56; In 0.92 0.19 1.89; In 0.09 -2.20 -0.41; O 1.94 -1.10 -1.00; O -0.97 1.18 -2.26; O -1.71 -2.00 0.79; O -2.10 1.84 0.62; O 0.94 -2.24 1.58; O -1.65 -1.64 -1.78; O -0.04 2.26 2.06; O -0.82 -0.31 2.97; O 2.73 0.97 1.29; O 1.33 2.92 -0.95", "trapped_electrons'_Kohn–Sham_level_eV": {"r²SCAN": -0.21, "HSE06": -0.54, "DD-PBE0": -1.12, "HISS": -0.81, "HSE06, relaxed": -0.73}, "formation_energy_eV": {"r²SCAN": 3.91, "HSE06": 3.74, "DD-PBE0": 3.76, "HISS": 4.43, "HSE06, relaxed": 3.73}}], "level_(+2/0)_from_the_conduction_edge_eV": {"r²SCAN": 0.8, "HSE06": 0.71, "DD-PBE0": 0.42, "HISS": 0.56, "HSE06, relaxed": 0.68}, "stable_charge_at_the_conduction_edge,_before_any_hop": {"r²SCAN": "+2", "HSE06": "+2", "DD-PBE0": "+2", "HISS": "+2", "HSE06, relaxed": "+2"}, "those_methods_agree_on_it": true, "notes": ["At charge 0, in r²SCAN, the highest filled level lies over the conduction edge or within 0.3 eV of it, so in a larger cell the band may take its electrons.", "At charge 0, r²SCAN's search found a way under 0.2 eV high on which it gives electrons to the conduction band."], "note_on_the_runs": "A run of rough relaxations has up to four, with the time of all and the steps of the longest.", "run_times": ["rough r²SCAN relaxations of a search, in our DFT code, 21 runs (154 to 155 atoms): 65 to 917 s each on 4 vCPUs (AMD EPYC, Intel Xeon).", "relaxations with a learned potential, and not DFT (154 atoms): 6 s on one shared H100.", "r²SCAN relaxation and single point, in our DFT code, 3 runs (154 to 155 atoms): 319 to 930 s each on 8 vCPUs (AMD EPYC, Intel Xeon).", "single points in HSE06, DD-PBE0, HISS, with the search for lower states, in our DFT code, 3 runs (154 to 155 atoms): 42 to 99 s each on one H100.", "HSE06 relaxation and single point, in our DFT code, 3 runs (154 to 155 atoms): 22 to 28 s each on one H100.", "the molecule O₂ in each method, in our DFT code (2 atoms): 53 s on one H200.", "r²SCAN force constants by finite differences, in our DFT code (155 atoms): 217 s on 8 vCPUs (AMD EPYC).", "single points in r²SCAN, HSE06, DD-PBE0, HISS, with the search for lower states, in our DFT code (155 atoms): 122 s on one H100.", "single points in HSE06, with the search for lower states, in our DFT code (155 atoms): 38 s on one H100."]}